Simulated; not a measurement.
{"formula": "Li2In2SiSe6", "space_group": "Cc", "property": "the band gap as a Kohn–Sham gap plus an explicit derivative discontinuity", "method": {"name": "the GLLB-SC potential, starting from the crystal as relaxed in r²SCAN+rVV10", "program": "GPAW 26.7.0", "run_in": "GLLB-SC", "in_general": "Kuisma and colleagues' potential (2010) models exact exchange, and jumps when an electron is added. It runs self-consistently on the ground state's structure, in any antiferromagnetic order, without spin–orbit coupling. Against measured gaps (Tran and Blaha's list, 2017), at measured cells, ours err by 0.35 eV without bias for 29 common s–p semiconductors. They average 0.8 eV too high for 19 wide-gap insulators, and 0.9 too low for four copper(I) compounds. GPAW gives the levels and the discontinuity, and our own scripts find the band edges. Any check in JDFTx uses pseudopotentials from an atomic solver of our own, since it can't read GPAW's files."}, "structure": {"cell": {"a": 12.67, "b": 7.368, "c": 12.614, "beta": 109.92}, "sites": [["Li", "4a", 0, 0.1016, 0], ["Li", "4a", 0.2102, 0.3007, 0.6654], ["In", "4a", 0.0222, 0.4035, 0.3127], ["In", "4a", 0.3441, 0.0674, 0.0095], ["Si", "4a", 0.2749, 0.2328, 0.2516], ["Se", "4a", 0.0178, 0.2544, 0.4978], ["Se", "4a", 0.1979, 0.2638, 0.0627], ["Se", "4a", 0.2044, 0.0191, 0.8029], ["Se", "4a", 0.2305, 0.4795, 0.335], ["Se", "4a", 0.3959, 0.2364, 0.6222], ["Se", "4a", 0.4635, 0.2485, 0.3021]], "relaxed_in": "r²SCAN+rVV10", "starting_structure": "a measured one from the Crystallography Open Database"}, "values": {"band_gap_in_GLLB-SC_in_eV": 2.95, "excess_of_the_least_direct_gap_over_the_band_gap_in_GLLB-SC_in_eV": 0}, "notes_on_the_results": {"notes": ["Band gap in GLLB-SC, by GPAW, on the structure that r²SCAN+rVV10 gave: 2.95 eV, direct, at Γ.", "The Kohn–Sham levels lie 2.03 eV apart, and the derivative discontinuity raises the empty ones by 0.91 eV.", "Band gap in r²SCAN+rVV10 itself, by our DFT code in the ground state: 1.95 eV, direct, at Γ."]}, "run_times": {"this_calculation": ["GPAW, GLLB-SC ground state and band-edge search (22 atoms, 24 k-points): 7.9 min on 16 vCPUs (AMD EPYC)."]}}